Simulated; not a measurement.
{"formula": "KTh2(PO4)3", "space_group": "C2/c", "property": "effective masses", "method": {"name": "r²SCAN without spin–orbit coupling or phonons, as the bare bands' conductivity masses, averaged over each edge's carriers at 300 K", "program": "The DFT code and BoltzTraP2 26.3.1"}, "notes": ["A carrier's mass is the harmonic mean over directions.", "The distance to the next band is the least at one k-point, among the states within 0.1 eV of the edge.", "A density-of-states mass gives the effective density of states at 300 K, and can lie under the conductivity mass where a band isn't parabolic.", "In reality an actinide's 5f bands are much changed by spin–orbit coupling and by correlation, which are left out, so the figures for any edge that is made of them are only a rough guide.", "Coordinates of k are in the reciprocal axes of the conventional cell.", "The remaining notes are on the crystal's structure and ground state.", "The gap in r²SCAN is typically 20 to 30% too narrow, by our tests."], "caution": "Some of these results are doubtful; see the notes after them.", "values": {"electron_mass_mₑ": 29, "electron_masses_by_direction_mₑ": {"at 27° from c": 18, "along b": 41, "at 13° from [101]": 42}, "electron_density_of_states_mass_mₑ": 20, "effective_density_of_conduction_states_at_300_K_per_cm3": 2.3e+21, "conduction_bottom_at": "near k = (0.5, 0, −0.27)", "distance_to_the_next_conduction_band_eV": 0.0, "hole_mass_mₑ": 4.2, "hole_masses_by_direction_mₑ": {"along b": 2.0, "at 2° from c": 5.4, "at 2° from the normal to the bc plane": 46}, "hole_density_of_states_mass_mₑ": 5.6, "effective_density_of_valence_states_at_300_K_per_cm3": 3.4e+20, "valence_top_at": "Γ", "distance_to_the_next_valence_band_eV": 0.0}, "structure": {"cell": {"a": 17.691, "b": 6.862, "c": 8.155, "beta": 101.89}, "sites": [["K", "4e", 0, 0.0993, 0.25], ["Th", "8f", 0.1538, 0.4071, 0.0341], ["P", "4e", 0, 0.5995, 0.25], ["P", "8f", 0.1903, 0.0882, 0.6847], ["O", "8f", 0.0256, 0.2787, 0.9093], ["O", "8f", 0.0714, 0.4697, 0.2457], ["O", "8f", 0.1419, 0.0967, 0.1569], ["O", "8f", 0.154, 0.2534, 0.5713], ["O", "8f", 0.2027, 0.151, 0.8723], ["O", "8f", 0.2249, 0.4523, 0.3296]], "relaxed_in": "r²SCAN", "starting_structure": "a measured one from the Crystallography Open Database"}, "ground_state": {"method": "r²SCAN", "program": "dft", "energy_above_hull_meV_per_atom": 0, "magnetic_order": "none"}, "notes_on_the_results": {"notes": ["HSE06 puts the conduction bottom near k = (1, 0.2, 0), so the electrons' masses may differ from these.", "A check of the slopes at some points suggests that the interpolation makes the electrons about 8% too heavy."], "on_the_method": {"known_error": "We have no test on bands as narrow as its electrons' and holes', whose masses depend strongly on the functional, and whose real carriers often hop as small polarons."}}, "run_times": {"this_property": ["r²SCAN single point with band energies, 6 runs (36 atoms, 30 k-points): from 9 s (bands at 1 k-point) to 76 s (bands at 320 k-points) on 16 vCPUs (AMD EPYC), summing to 4.2 min.", "BoltzTraP2, band interpolation and Boltzmann transport (36 atoms, 26 bands, 254 irreducible k-points): 9 s on 4 vCPUs (Intel Xeon).", "Together these used 68 vCPU-minutes."]}}